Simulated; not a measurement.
{"formula": "Ag3TaTe4", "space_group": "P-43m", "property": "effective masses", "method": {"name": "r²SCAN+rVV10 without spin–orbit coupling or phonons, as the bare bands' conductivity masses, averaged over each edge's carriers at 300 K", "program": "The DFT code and BoltzTraP2 26.3.1", "known_error": "In our tests against HSE06 with spin–orbit coupling, r²SCAN's mean masses were 8% off for the electrons of 12 semiconductors and 13% off for the holes of nine, which were mostly too light."}, "notes": ["The distance to the next band is the least at one k-point, among the states within 0.1 eV of the edge.", "Spin–orbit coupling on its heavy atoms can change the masses markedly.", "Spin–orbit coupling splits a degenerate valence top, and in our tests on nine cubic crystals made the holes' density-of-states mass 1.8 times lighter.", "The remaining notes are on the crystal's structure and ground state.", "r²SCAN+rVV10 puts Cu's and Ag's filled d levels too high, so such a compound's gap is typically 0.6 to 1.1 eV too narrow, and can close.", "With spin–orbit coupling a gap in r²SCAN+rVV10 is usually too narrow, so it needn't be nearer the real one than the gap without."], "structure": {"cell": {"a": 6.353}, "sites": [["Ag", "3c", 0, 0.5, 0.5], ["Ta", "1b", 0.5, 0.5, 0.5], ["Te", "4e", 0.2548, 0.2548, 0.2548]], "relaxed_in": "r²SCAN+rVV10", "starting_structure": "a calculated one from the Alexandria database"}, "values": {"electron_mass_mₑ": 1.1, "electron_density_of_states_mass_mₑ": 2.4, "effective_density_of_conduction_states_at_300_K_per_cm3": 9.1e+19, "conduction_bottom_at": "X", "distance_to_the_next_conduction_band_eV": 0.36, "hole_mass_mₑ": 0.58, "hole_density_of_states_mass_mₑ": 1.4, "effective_density_of_valence_states_at_300_K_per_cm3": 4.2e+19, "valence_top_at": "R", "distance_to_the_next_valence_band_eV": 0.0}, "ground_state": {"method": "r²SCAN+rVV10", "program": "dft", "energy_above_hull_meV_per_atom": 0, "magnetic_order": "none"}, "notes_on_the_results": {"notes": ["Three bands meet at the valence top."]}, "run_times": {"this_property": ["r²SCAN+rVV10 single point with band energies, 2 runs (8 atoms, 32 k-points): 16 s (bands at 19 k-points) and 21 s (bands at 61 k-points) on 4 vCPUs (AMD EPYC).", "r²SCAN+rVV10 single point with band energies, 4 runs (8 atoms, 32 k-points): from 13 s (bands at 106 k-points) to 23 s (bands at 320 k-points) on 16 vCPUs (AMD EPYC), summing to 75 s.", "BoltzTraP2, band interpolation and Boltzmann transport (8 atoms, 6 bands, 320 irreducible k-points): 9 s on 4 vCPUs (Intel Xeon).", "Together these used 23 vCPU-minutes."]}}